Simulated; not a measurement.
{"material": "amorphous SiO₂/largely crystalline HfO₂ with an oxide layer of 50% La and 50% Pr", "family": "dipole layers between amorphous silica and largely crystalline hafnia", "design": {"dopant": "Pr", "codopant": "La", "share": 50}, "added_cations_1e14_per_cm2": {"La": 3.63, "Pr": 3.63}, "method": "Learned potentials made this structure. NEP89 quenched the two films, and PET-MAD relaxed them, and then, with every mass set to 25 u, melted the middle of the stack at 5000 K, held it at 3200 K for 4.5 ps, cooled it to 1400 K in 9 ps and then to 100 K, and relaxed it. r²SCAN in our DFT code at 500 eV (PAW, Γ point, dipole correction) then relaxed it for up to 12 steps, towards 0.12 eV/Å. Atoms tagged 0 stayed where the potentials put them, and those tagged 2 moved as one body. The undoped stacks' and crystalline oxides' values were calculated beforehand in our DFT code, with the same PAW files. A threshold shift is the vacuum step of a blank, which is the same stack with a layer of HfO₂, less this stack's. The learned potential is poor for open 4f shells, so it melted La in place of Pr, and only the DFT relaxation tells the two apart. There Pr is trivalent, with its 4f electrons held in the core, so their levels are left out of the gap.", "check_against_measurements": "This method missed its check: for six elements, differences between mean shifts were 0.32 V off, where 0.25 was allowed and predicting no change gives 0.44. That supports a large change's direction, and not its size. The other quantities are unchecked. No measured shift was compared for Pr.", "limits": "There is no silicon channel, gate metal or fixed charge, and the layer was put at the interface by hand. The potentials have no explicit long-range electrostatics. PET-MAD's energies favour large dipoles more than r²SCAN's do, so it probably exaggerates differences between layers. The slab's free faces can set its gap. The melt's height is fixed by an assumed volume for each oxide, which the added thickness mostly repeats.", "note": "This is one small glass. Its step scatters from glass to glass by 0.6 to 1.2 V, depending on the layer, so only the mean of many is a prediction. A state's shares are as our DFT code divides it among the atoms, and another division would give other shares.", "caution": "Some of these results are doubtful; see the notes after them.", "zero_of_the_shifts": "The blank only adds HfO₂ to HfO₂, which should shift nothing, yet its vacuum step lies 0.26 ± 0.05 V from that of the stack with no layer, for an unknown cause. So the zero of these shifts is unsure by about that much, and those from the blank were mostly more negative than the measured ones.", "threshold_shift_of_all_cells_V": {"mean": -0.665, "standard_error": 0.074, "cells": 126, "mean_from_the_stack_with_no_layer": -0.4}, "r2SCAN": {"vacuum_step_hafnia_less_silica_eV": -1.921, "slab_gap_eV": 3.374, "highest_filled_state_shares": {"O": 0.94, "Si": 0.03, "Hf": 0.0, "La": 0.0, "Pr": 0.02}, "lowest_empty_state_shares": {"O": 0.39, "Si": 0.0, "Hf": 0.61, "La": 0.0, "Pr": 0.0}, "threshold_shift_V": 0.302, "largest_force_left_eV_per_angstrom": 0.117, "dopants": {"La": {"effective_coordination_number": 5.11, "oxygen_bond_angstrom": 2.43, "share_of_its_oxygens_on_Si": 0.71, "share_of_its_oxygens_on_Hf": 0.38}, "Pr": {"effective_coordination_number": 5.6, "oxygen_bond_angstrom": 2.39, "share_of_its_oxygens_on_Si": 0.79, "share_of_its_oxygens_on_Hf": 0.25}}, "Si_O_Si_bridges": 37, "oxygens_on_one_Si": 23, "O_O_bonds": 0}, "structure_from_the_learned_potentials": {"cell_angstrom": [10.5, 10.5, 30.0], "elements": "O O O O O O Si Si O Si Si O Si Si O O O Si O O O O O Si O Si O O O O O O Si O O Si Si Si O Si O O O O Si O O O Si O O Si Si Si O Si O O O Si O Si O O O Si O O O Si O O O Hf O Hf O O Hf O O O O O Hf Hf O O O O O O Hf O Hf O O O O Hf O O O O O O Hf Hf Hf Hf O O Hf O O O Hf Hf O O O Hf O O O Hf Hf Hf O Hf O O O Hf Hf O O Hf O O O O O Hf O O La O O O O O O Pr Pr O O O La Pr O Pr La La", "tags": "01001011010111000000111110000110010111011001010100001110001000111111111121122112221212221211211211112221111212112222212221212222212112111211211111111111111111111111", "positions_angstrom": [[6.141, 8.973, 7.591], [0.445, 4.135, 10.335], [9.391, 1.949, 9.351], [10.166, 5.298, 6.545], [0.908, 7.781, 10.168], [6.963, 2.756, 8.704], [9.534, 3.624, 9.822], [0.276, 7.175, 15.066], [1.742, 6.793, 5.773], [4.425, 10.306, 10.669], [8.683, 5.002, 7.151], [8.906, 0.282, 11.384], [2.88, 1.425, 14.75], [4.834, 7.599, 16.616], [5.403, 3.307, 6.746], [3.148, 7.397, 7.95], [1.824, 9.548, 8.274], [3.17, 6.574, 6.545], [3.683, 3.306, 8.724], [4.172, 9.455, 9.34], [5.707, 9.753, 11.455], [10.23, 10.019, 14.229], [8.965, 6.487, 11.592], [4.081, 2.812, 10.179], [3.757, 5.993, 10.78], [0.199, 6.823, 6.295], [8.494, 9.266, 6.867], [4.538, 7.1, 5.817], [6.724, 8.22, 5.296], [4.738, 1.323, 10.09], [2.04, 1.893, 13.392], [7.877, 6.436, 6.93], [0.592, 8.653, 8.861], [2.824, 2.72, 11.155], [10.077, 9.801, 9.344], [9.974, 0.659, 10.25], [8.765, 9.252, 14.433], [5.334, 4.957, 17.474], [7.638, 0.006, 9.105], [7.848, 5.343, 11.678], [5.364, 8.638, 15.547], [3.407, 5.007, 6.797], [8.854, 4.558, 8.724], [6.626, 3.992, 17.511], [5.357, 8.448, 6.234], [7.968, 10.186, 15.492], [4.016, 9.436, 6.576], [4.378, 4.357, 14.385], [8.147, 7.855, 6.085], [7.968, 3.675, 6.466], [6.979, 1.038, 6.758], [7.304, 10.127, 7.579], [2.171, 1.408, 11.848], [5.154, 5.419, 10.272], [9.194, 7.706, 14.907], [4.506, 4.257, 7.712], [0.11, 7.644, 7.697], [5.345, 5.358, 8.626], [7.19, 4.898, 13.089], [3.329, 9.028, 8.025], [9.567, 7.525, 5.317], [6.842, 2.643, 7.094], [8.423, 3.874, 11.071], [7.827, 9.063, 13.15], [3.894, 4.256, 17.306], [0.911, 9.978, 15.343], [5.21, 3.809, 10.806], [0.156, 5.956, 16.108], [6.576, 6.044, 10.816], [1.935, 1.183, 17.467], [1.135, 6.679, 13.805], [0.859, 1.034, 11.01], [10.318, 3.486, 24.702], [1.476, 1.251, 20.618], [10.272, 10.487, 21.047], [10.317, 10.176, 23.177], [5.067, 9.058, 22.89], [6.857, 5.198, 21.061], [5.029, 6.614, 20.685], [5.066, 6.336, 22.69], [5.068, 3.806, 22.88], [6.815, 3.487, 24.7], [1.844, 7.954, 18.847], [8.567, 9.062, 22.884], [5.019, 1.344, 20.632], [6.817, 4.925, 23.171], [10.319, 6.292, 24.642], [10.315, 1.043, 24.654], [6.847, 2.34, 20.985], [1.566, 9.056, 22.885], [10.248, 5.194, 20.97], [4.459, 1.524, 14.652], [1.566, 7.584, 24.274], [3.255, 10.429, 20.923], [6.085, 3.45, 13.958], [8.568, 3.811, 22.888], [6.95, 10.33, 21.027], [10.315, 7.66, 20.464], [8.442, 2.593, 19.06], [3.312, 9.39, 19.061], [5.075, 1.085, 22.693], [8.567, 6.339, 22.688], [3.314, 8.732, 24.704], [3.419, 6.902, 16.357], [0.526, 0.463, 16.645], [8.246, 7.805, 18.723], [6.886, 3.798, 19.599], [1.567, 2.337, 24.279], [8.596, 6.592, 20.496], [5.066, 7.586, 24.277], [9.837, 3.589, 17.167], [10.394, 2.494, 20.552], [10.319, 4.923, 23.171], [3.318, 6.29, 24.646], [1.571, 6.334, 22.688], [10.315, 8.734, 24.701], [3.317, 10.171, 23.176], [6.796, 9.198, 19.282], [6.816, 6.293, 24.645], [6.817, 8.735, 24.703], [8.568, 1.091, 22.693], [3.273, 3.88, 19.344], [1.569, 3.804, 22.884], [3.474, 7.781, 20.637], [3.318, 3.484, 24.701], [3.318, 4.922, 23.171], [8.566, 7.589, 24.273], [5.068, 2.339, 24.275], [3.32, 1.042, 24.645], [8.592, 1.165, 20.576], [1.563, 1.084, 22.696], [4.991, 8.185, 18.205], [5.88, 6.236, 16.622], [6.817, 10.177, 23.178], [10.265, 3.951, 19.155], [3.166, 2.456, 20.785], [3.353, 5.19, 20.972], [8.567, 2.338, 24.279], [5.184, 10.473, 19.19], [8.331, 0.014, 18.809], [6.821, 1.044, 24.653], [7.547, 3.236, 15.303], [5.083, 2.849, 19.272], [1.601, 6.649, 20.448], [1.435, 0.118, 18.95], [2.362, 10.351, 14.783], [2.554, 4.986, 15.496], [3.194, 0.114, 11.717], [8.581, 5.181, 18.998], [1.779, 2.486, 18.555], [6.378, 1.834, 12.909], [5.168, 5.4, 19.061], [1.543, 5.083, 19.076], [1.412, 5.987, 11.309], [10.284, 8.928, 18.459], [2.24, 2.186, 16.052], [3.208, 0.177, 17.414], [0.888, 8.468, 15.938], [8.48, 1.727, 16.784], [5.786, 10.207, 13.968], [6.691, 7.734, 20.682], [7.107, 1.768, 10.659], [8.424, 5.287, 16.36], [7.943, 8.654, 10.87]]}, "structure_after_r2SCAN": {"cell_angstrom": [10.5, 10.5, 30.0], "elements": "O O O O O O Si Si O Si Si O Si Si O O O Si O O O O O Si O Si O O O O O O Si O O Si Si Si O Si O O O O Si O O O Si O O Si Si Si O Si O O O Si O Si O O O Si O O O Si O O O Hf O Hf O O Hf O O O O O Hf Hf O O O O O O Hf O Hf O O O O Hf O O O O O O Hf Hf Hf Hf O O Hf O O O Hf Hf O O O Hf O O O Hf Hf Hf O Hf O O O Hf Hf O O Hf O O O O O Hf O O La O O O O O O Pr Pr O O O La Pr O Pr La La", "tags": "01001011010111000000111110000110010111011001010100001110001000111111111121122112221212221211211211112221111212112222212221212222212112111211211111111111111111111111", "positions_angstrom": [[6.141, 8.973, 7.591], [0.444, 4.084, 10.315], [9.391, 1.949, 9.351], [10.166, 5.298, 6.545], [0.868, 7.79, 10.173], [6.963, 2.756, 8.704], [9.523, 3.599, 9.81], [0.134, 6.682, 14.951], [1.742, 6.793, 5.773], [4.459, 10.29, 10.654], [8.683, 5.002, 7.151], [8.899, 0.248, 11.385], [2.774, 0.907, 14.698], [4.722, 6.963, 16.349], [5.403, 3.307, 6.746], [3.148, 7.397, 7.95], [1.824, 9.548, 8.274], [3.17, 6.574, 6.545], [3.683, 3.306, 8.724], [4.172, 9.455, 9.34], [5.74, 9.685, 11.393], [10.061, 9.509, 14.086], [9.002, 6.399, 11.522], [4.095, 2.788, 10.179], [3.751, 5.934, 10.792], [0.199, 6.823, 6.295], [8.494, 9.266, 6.867], [4.538, 7.1, 5.817], [6.724, 8.22, 5.296], [4.773, 1.308, 10.087], [2.046, 1.684, 13.413], [7.877, 6.436, 6.93], [0.592, 8.653, 8.861], [2.852, 2.657, 11.182], [10.077, 9.801, 9.344], [9.968, 0.651, 10.255], [8.608, 8.758, 14.311], [5.161, 4.262, 17.283], [7.638, 0.006, 9.105], [7.855, 5.293, 11.648], [5.303, 7.986, 15.29], [3.407, 5.007, 6.797], [8.854, 4.558, 8.724], [6.427, 3.249, 17.323], [5.357, 8.448, 6.234], [7.781, 9.7, 15.341], [4.016, 9.436, 6.576], [4.379, 3.883, 14.406], [8.147, 7.855, 6.085], [7.968, 3.675, 6.466], [6.979, 1.038, 6.758], [7.304, 10.127, 7.579], [2.191, 1.323, 11.833], [5.153, 5.388, 10.273], [9.048, 7.228, 14.819], [4.506, 4.257, 7.712], [0.11, 7.644, 7.697], [5.345, 5.358, 8.626], [7.195, 4.838, 13.056], [3.329, 9.028, 8.025], [9.567, 7.525, 5.317], [6.842, 2.643, 7.094], [8.401, 3.808, 11.053], [7.724, 8.651, 12.994], [3.675, 3.646, 17.18], [0.739, 9.475, 15.186], [5.23, 3.777, 10.811], [0.038, 5.487, 16.013], [6.583, 6.009, 10.803], [1.751, 0.515, 17.35], [0.98, 6.203, 13.678], [0.866, 1.0, 10.998], [10.141, 2.706, 24.53], [1.294, 0.491, 20.461], [10.095, 9.708, 20.872], [10.139, 9.396, 23.005], [4.889, 8.278, 22.718], [6.668, 4.432, 20.91], [4.877, 5.858, 20.524], [4.889, 5.556, 22.519], [4.89, 3.026, 22.709], [6.637, 2.706, 24.528], [1.678, 7.225, 18.672], [8.389, 8.281, 22.712], [4.819, 0.612, 20.47], [6.639, 4.144, 22.999], [10.142, 5.512, 24.47], [10.137, 0.262, 24.482], [6.662, 1.578, 20.79], [1.388, 8.276, 22.713], [10.053, 4.446, 20.823], [4.342, 0.872, 14.682], [1.388, 6.804, 24.102], [3.062, 9.666, 20.746], [6.152, 3.294, 13.816], [8.39, 3.031, 22.716], [6.805, 9.547, 20.856], [10.136, 6.902, 20.251], [8.283, 1.871, 18.894], [3.148, 8.661, 18.852], [4.897, 0.305, 22.521], [8.389, 5.558, 22.516], [3.136, 7.952, 24.532], [3.273, 6.334, 16.093], [0.329, -0.102, 16.514], [8.084, 7.04, 18.48], [6.693, 3.057, 19.42], [1.389, 1.557, 24.107], [8.408, 5.864, 20.327], [4.888, 6.805, 24.105], [9.734, 3.019, 17.066], [10.198, 1.725, 20.436], [10.141, 4.142, 22.999], [3.14, 5.509, 24.474], [1.394, 5.553, 22.516], [10.137, 7.953, 24.529], [3.139, 9.39, 23.004], [6.64, 8.472, 19.07], [6.638, 5.512, 24.473], [6.64, 7.954, 24.531], [8.39, 0.311, 22.521], [3.081, 3.143, 19.188], [1.391, 3.024, 22.712], [3.331, 7.029, 20.436], [3.14, 2.703, 24.529], [3.14, 4.142, 22.999], [8.388, 6.808, 24.101], [4.891, 1.558, 24.103], [3.142, 0.261, 24.474], [8.416, 0.401, 20.393], [1.385, 0.304, 22.524], [4.848, 7.535, 17.944], [5.714, 5.555, 16.446], [6.639, 9.396, 23.006], [10.093, 3.209, 19.058], [2.981, 1.709, 20.645], [3.205, 4.439, 20.803], [8.39, 1.558, 24.108], [5.014, 9.735, 19.057], [8.175, -0.732, 18.635], [6.644, 0.264, 24.481], [7.617, 2.96, 15.127], [4.877, 2.124, 19.113], [1.447, 5.934, 20.266], [1.255, -0.605, 18.772], [2.138, 9.89, 14.549], [2.41, 4.409, 15.295], [3.212, 0.037, 11.687], [8.379, 4.442, 18.879], [1.566, 1.772, 18.475], [6.252, 1.637, 12.861], [5.082, 4.695, 18.882], [1.361, 4.364, 18.954], [1.386, 5.933, 11.259], [10.12, 8.224, 18.279], [2.102, 1.578, 16.023], [3.029, -0.495, 17.263], [0.768, 7.97, 15.8], [8.325, 1.271, 16.546], [5.696, 9.766, 13.846], [6.533, 6.982, 20.469], [7.122, 1.702, 10.649], [8.309, 4.851, 16.391], [8.012, 8.549, 10.742]]}, "notes_on_the_results": {"known_limit": "Where our DFT code holds a lanthanide's 4f shell in the core, it uses pslibrary's PAW files with an added f projector. That projector was set by agreement with VASP, so a repeat in VASP isn't wholly independent. "}, "run_times": ["melt and quench of 2 cells with the learned potential PET-MAD, 64 runs (164 atoms): 2,612 to 6,873 s each on 4 vCPUs (AMD EPYC, Intel Xeon).", "r²SCAN relaxation in our DFT code, 126 runs (164 atoms): 172 to 1,145 s each on 16 vCPUs (AMD EPYC, Intel Xeon).", "HSE06 single point in our DFT code, 4 runs (164 atoms): 485 to 807 s each on 16 vCPUs (AMD EPYC, Intel Xeon)."]}